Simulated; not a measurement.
{"material": "amorphous SiO₂/largely crystalline HfO₂ with an oxide layer of 75% Dy and 25% B", "family": "dipole layers between amorphous silica and largely crystalline hafnia", "design": {"dopant": "Dy", "codopant": "B", "share": 25}, "added_cations_1e14_per_cm2": {"B": 1.81, "Dy": 5.44}, "method": "Learned potentials made this structure. NEP89 quenched the two films, and PET-MAD relaxed them, and then, with every mass set to 25 u, melted the middle of the stack at 5000 K, held it at 3200 K for 4.5 ps, cooled it to 1400 K in 9 ps and then to 100 K, and relaxed it. r²SCAN in our DFT code at 500 eV (PAW, Γ point, dipole correction) then relaxed it for up to 12 steps, towards 0.12 eV/Å. Atoms tagged 0 stayed where the potentials put them, and those tagged 2 moved as one body. The undoped stacks' and crystalline oxides' values were calculated beforehand in our DFT code, with the same PAW files. A threshold shift is the vacuum step of a blank, which is the same stack with a layer of HfO₂, less this stack's. The learned potential is poor for open 4f shells, so it melted Y in place of Dy, and only the DFT relaxation tells the two apart. There Dy is trivalent, with its 4f electrons held in the core, so their levels are left out of the gap.", "check_against_measurements": "This method missed its check: for six elements, differences between mean shifts were 0.32 V off, where 0.25 was allowed and predicting no change gives 0.44. That supports a large change's direction, and not its size. The other quantities are unchecked. No measured shift was compared for B. Measured with Dy alone, in other stacks: about −0.25 V from a 1 nm cap, of which an unknown share reached the interface (Van Elshocht et al., Journal of Vacuum Science and Technology B 27, 209, 2009).", "limits": "There is no silicon channel, gate metal or fixed charge, and the layer was put at the interface by hand. The potentials have no explicit long-range electrostatics. PET-MAD's energies favour large dipoles more than r²SCAN's do, so it probably exaggerates differences between layers. The slab's free faces can set its gap. The melt's height is fixed by an assumed volume for each oxide, which the added thickness mostly repeats.", "note": "This is one small glass. Its step scatters from glass to glass by 0.6 to 1.2 V, depending on the layer, so only the mean of many is a prediction. A state's shares are as our DFT code divides it among the atoms, and another division would give other shares.", "caution": "Some of these results are doubtful; see the notes after them.", "zero_of_the_shifts": "The blank only adds HfO₂ to HfO₂, which should shift nothing, yet its vacuum step lies 0.26 ± 0.05 V from that of the stack with no layer, for an unknown cause. So the zero of these shifts is unsure by about that much, and those from the blank were mostly more negative than the measured ones. This layer's mean shift is negative from the blank and positive from the stack with no layer, so the calculation doesn't show which way it moves a threshold.", "threshold_shift_of_all_cells_V": {"mean": -0.259, "standard_error": 0.069, "cells": 128, "mean_from_the_stack_with_no_layer": 0.006}, "r2SCAN": {"vacuum_step_hafnia_less_silica_eV": -0.456, "slab_gap_eV": 4.365, "highest_filled_state_shares": {"O": 0.95, "Si": 0.0, "Hf": 0.05, "Dy": 0.0, "B": 0.0}, "lowest_empty_state_shares": {"O": 0.42, "Si": 0.01, "Hf": 0.54, "Dy": 0.03, "B": 0.01}, "threshold_shift_V": -1.366, "largest_force_left_eV_per_angstrom": 0.405, "dopants": {"B": {"effective_coordination_number": 2.93, "oxygen_bond_angstrom": 1.377, "share_of_its_oxygens_on_Si": 0.0, "share_of_its_oxygens_on_Hf": 0.67}, "Dy": {"effective_coordination_number": 4.92, "oxygen_bond_angstrom": 2.255, "share_of_its_oxygens_on_Si": 0.37, "share_of_its_oxygens_on_Hf": 0.7}}, "Si_O_Si_bridges": 43, "oxygens_on_one_Si": 10, "O_O_bonds": 0}, "structure_from_the_learned_potentials": {"cell_angstrom": [10.5, 10.5, 29.0], "elements": "O O Si O O O O O O Si Si Si Si O O Si O Si O O O Si Si O O Si O O Si O O O O Si O Si Si O O Si O O O O O O O O Si O O O Si O O O O Si Si Si Si O Si Si O O O O O Si O O Hf O O Hf O Hf Hf O O O Hf Hf O O Hf O Hf O Hf O O O Hf O Hf O O O O O Hf O O O O O O O O O O O O O O O O Hf O O Hf Hf O O O Hf O O Hf Hf O O O Hf O O Hf Hf O Hf Hf Hf O Dy O B O Dy Dy O O O Dy O O O O Dy O B Dy O", "tags": "11001001010010001110111011101010100111100110100101100101011000010011101021212121212121112222221211111221222211121111211111121122221122221221212211111111111111111111", "positions_angstrom": [[1.763, 5.672, 11.957], [4.617, 8.177, 9.922], [0.344, 5.976, 6.144], [9.718, 9.804, 5.332], [3.308, 4.023, 10.433], [4.152, 6.838, 7.83], [7.251, 0.693, 5.216], [0.474, 8.091, 11.991], [0.529, 8.757, 7.451], [7.471, 0.018, 11.226], [0.458, 9.596, 8.823], [3.5, 6.407, 6.404], [7.906, 5.849, 10.649], [6.832, 5.11, 6.694], [0.654, 3.058, 7.875], [5.507, 4.121, 6.562], [6.98, 10.218, 9.701], [1.885, 7.934, 15.423], [7.886, 5.566, 9.069], [6.113, 8.684, 7.836], [1.583, 3.062, 12.318], [4.771, 3.955, 9.64], [9.617, 8.311, 11.136], [4.323, 5.068, 5.947], [0.431, 7.634, 16.065], [2.161, 0.369, 10.73], [7.743, 4.401, 11.41], [5.189, 3.599, 8.07], [0.818, 2.087, 9.142], [5.562, 2.706, 5.69], [9.19, 6.732, 11.024], [8.28, 10.356, 7.42], [10.383, 2.579, 10.395], [6.818, 10.139, 8.103], [4.544, 0.043, 5.3], [2.574, 4.265, 11.89], [7.002, 2.933, 11.523], [6.315, 10.335, 12.3], [9.783, 8.886, 9.632], [5.759, 1.071, 5.854], [3.595, 9.379, 7.451], [6.76, 6.949, 11.047], [5.708, 2.986, 10.535], [9.48, 6.137, 7.073], [3.469, 0.295, 11.6], [8.721, 3.647, 7.424], [3.735, 7.748, 5.442], [1.8, 9.538, 9.823], [0.486, 8.895, 5.817], [2.272, 1.722, 9.781], [2.039, 7.423, 13.857], [1.92, 6.02, 6.621], [4.563, 8.34, 8.255], [10.182, 6.121, 13.672], [1.916, 9.595, 5.372], [5.167, 5.508, 9.801], [0.292, 7.362, 5.247], [5.185, 6.808, 10.704], [0.28, 2.12, 11.954], [8.717, 0.44, 5.948], [3.476, 9.358, 5.822], [0.119, 4.393, 5.665], [10.071, 3.192, 6.659], [0.882, 6.75, 12.849], [9.642, 1.796, 5.947], [0.574, 0.648, 8.447], [4.451, 6.903, 12.128], [0.866, 0.607, 11.723], [7.894, 1.615, 11.182], [8.234, 5.179, 7.561], [8.62, 9.452, 11.733], [5.866, 0.78, 7.45], [6.642, 5.908, 22.257], [10.15, 5.752, 20.142], [4.893, 7.021, 21.966], [4.798, 4.49, 19.676], [6.64, 4.535, 23.729], [3.152, 1.837, 18.539], [1.394, 3.244, 23.357], [5.109, 5.761, 18.107], [3.144, 4.535, 23.728], [7.358, 8.056, 18.983], [8.393, 8.494, 23.353], [9.547, 9.005, 16.752], [1.395, 9.749, 21.77], [0.026, 3.445, 19.111], [8.524, 4.593, 19.491], [9.981, 10.321, 15.353], [3.142, 5.908, 22.254], [3.142, 9.785, 23.729], [10.143, 0.661, 22.253], [10.143, 4.537, 23.73], [3.143, 2.094, 23.784], [6.643, 7.344, 23.782], [1.349, 9.792, 19.576], [1.394, 4.499, 21.773], [6.758, 6.968, 17.477], [10.167, 8.822, 18.712], [4.305, 0.513, 17.55], [4.77, 8.559, 14.358], [5.04, 8.211, 17.138], [8.391, 4.499, 21.774], [8.393, 3.244, 23.356], [3.226, 5.912, 20.037], [10.143, 2.096, 23.781], [3.142, 7.344, 23.779], [4.893, 1.772, 21.966], [10.143, 7.347, 23.781], [6.846, 0.359, 20.032], [1.265, 0.711, 17.974], [6.426, 0.557, 15.786], [8.391, 9.749, 21.769], [10.067, 0.496, 20.105], [9.924, 2.132, 16.4], [2.389, 9.45, 15.702], [6.68, 5.223, 20.122], [8.392, 7.023, 21.965], [2.905, 3.375, 19.825], [5.036, 2.803, 18.66], [4.682, 2.624, 13.958], [2.466, 8.359, 18.87], [8.264, 5.534, 17.764], [9.8, 1.757, 18.328], [6.642, 0.658, 22.256], [6.332, 5.826, 15.445], [2.878, 0.576, 20.078], [10.142, 9.787, 23.722], [1.394, 8.494, 23.353], [4.892, 9.746, 21.772], [1.394, 1.776, 21.966], [8.352, 9.576, 19.703], [1.414, 4.76, 19.706], [4.894, 4.497, 21.771], [6.644, 2.094, 23.782], [6.643, 9.785, 23.728], [4.893, 8.492, 23.355], [3.727, 1.072, 14.715], [8.392, 1.775, 21.965], [3.142, 0.658, 22.257], [4.702, 9.974, 15.85], [1.392, 7.024, 21.964], [3.486, 6.973, 17.992], [10.142, 5.909, 22.257], [4.894, 3.243, 23.355], [2.117, 5.2, 17.812], [8.45, 1.631, 14.855], [5.368, 3.69, 15.408], [6.554, 4.454, 15.414], [6.444, 2.662, 13.04], [9.438, 5.628, 15.621], [1.345, 1.027, 15.703], [8.483, 0.103, 17.846], [7.784, 3.889, 15.336], [8.057, 2.748, 18.735], [4.579, 9.214, 12.304], [9.78, 2.126, 13.202], [2.284, 2.956, 16.902], [8.164, 7.745, 16.203], [3.719, 4.214, 13.112], [6.436, 1.238, 18.088], [3.0, 6.876, 16.023], [1.708, 4.237, 16.825], [4.426, 6.417, 14.321], [0.773, 4.573, 15.95]]}, "structure_after_r2SCAN": {"cell_angstrom": [10.5, 10.5, 29.0], "elements": "O O Si O O O O O O Si Si Si Si O O Si O Si O O O Si Si O O Si O O Si O O O O Si O Si Si O O Si O O O O O O O O Si O O O Si O O O O Si Si Si Si O Si Si O O O O O Si O O Hf O O Hf O Hf Hf O O O Hf Hf O O Hf O Hf O Hf O O O Hf O Hf O O O O O Hf O O O O O O O O O O O O O O O O Hf O O Hf Hf O O O Hf O O Hf Hf O O O Hf O O Hf Hf O Hf Hf Hf O Dy O B O Dy Dy O O O Dy O O O O Dy O B Dy O", "tags": "11001001010010001110111011101010100111100110100101100101011000010011101021212121212121112222221211111221222211121111211111121122221122221221212211111111111111111111", "positions_angstrom": [[2.013, 5.711, 11.984], [4.639, 8.175, 9.917], [0.344, 5.976, 6.144], [9.718, 9.804, 5.332], [3.405, 3.975, 10.431], [4.152, 6.838, 7.83], [7.251, 0.693, 5.216], [0.618, 8.133, 11.817], [0.529, 8.757, 7.451], [7.594, 0.093, 11.186], [0.458, 9.596, 8.823], [3.5, 6.407, 6.404], [7.981, 5.905, 10.614], [6.832, 5.11, 6.694], [0.654, 3.058, 7.875], [5.507, 4.121, 6.562], [7.013, 10.22, 9.7], [2.032, 8.226, 15.243], [7.9, 5.608, 9.045], [6.113, 8.684, 7.836], [1.744, 3.107, 12.353], [4.856, 3.952, 9.653], [9.684, 8.342, 11.104], [4.323, 5.068, 5.947], [0.553, 7.978, 15.85], [2.19, 0.351, 10.701], [7.892, 4.461, 11.361], [5.189, 3.599, 8.07], [0.901, 2.087, 9.113], [5.562, 2.706, 5.69], [9.263, 6.773, 10.992], [8.28, 10.356, 7.42], [10.544, 2.714, 10.355], [6.818, 10.139, 8.103], [4.544, 0.043, 5.3], [2.793, 4.266, 11.94], [7.182, 2.983, 11.459], [6.425, 10.522, 12.257], [9.751, 8.916, 9.592], [5.759, 1.071, 5.854], [3.595, 9.379, 7.451], [6.835, 7.009, 10.985], [5.864, 3.021, 10.509], [9.48, 6.137, 7.073], [3.476, 0.228, 11.583], [8.721, 3.647, 7.424], [3.735, 7.748, 5.442], [1.801, 9.527, 9.799], [0.486, 8.895, 5.817], [2.357, 1.674, 9.711], [2.198, 7.666, 13.703], [1.92, 6.02, 6.621], [4.563, 8.34, 8.255], [10.352, 6.288, 13.532], [1.916, 9.595, 5.372], [5.224, 5.515, 9.822], [0.292, 7.362, 5.247], [5.256, 6.824, 10.704], [0.424, 2.252, 11.894], [8.717, 0.44, 5.948], [3.476, 9.358, 5.822], [0.119, 4.393, 5.665], [10.071, 3.192, 6.659], [1.095, 6.861, 12.739], [9.642, 1.796, 5.947], [0.574, 0.648, 8.447], [4.615, 6.956, 12.164], [0.904, 0.696, 11.678], [8.067, 1.669, 11.054], [8.234, 5.179, 7.561], [8.703, 9.489, 11.727], [5.866, 0.78, 7.45], [6.819, 6.325, 22.024], [10.328, 6.155, 19.915], [5.07, 7.438, 21.733], [4.972, 4.892, 19.449], [6.817, 4.952, 23.496], [3.319, 2.242, 18.318], [1.571, 3.661, 23.124], [5.284, 6.146, 17.876], [3.32, 4.952, 23.495], [7.488, 8.473, 18.86], [8.57, 8.911, 23.12], [9.728, 9.411, 16.538], [1.572, 10.166, 21.538], [0.201, 3.844, 18.884], [8.699, 4.996, 19.288], [10.13, 10.73, 15.145], [3.318, 6.325, 22.022], [3.319, 10.202, 23.496], [10.32, 1.078, 22.02], [10.32, 4.954, 23.497], [3.32, 2.511, 23.551], [6.82, 7.761, 23.549], [1.499, 10.225, 19.357], [1.571, 4.916, 21.54], [6.928, 7.4, 17.335], [10.299, 9.258, 18.501], [4.493, 0.864, 17.399], [4.912, 8.799, 14.302], [5.17, 8.614, 17.02], [8.568, 4.916, 21.542], [8.57, 3.661, 23.124], [3.408, 6.321, 19.812], [10.32, 2.513, 23.548], [3.319, 7.76, 23.547], [5.07, 2.19, 21.734], [10.32, 7.764, 23.548], [7.012, 0.807, 19.797], [1.432, 1.114, 17.724], [6.298, 1.258, 15.41], [8.568, 10.166, 21.536], [10.228, 0.932, 19.865], [10.108, 2.567, 16.185], [2.529, 9.753, 15.535], [6.855, 5.633, 19.889], [8.569, 7.44, 21.733], [3.081, 3.768, 19.61], [5.197, 3.213, 18.418], [5.088, 2.726, 14.13], [2.561, 8.759, 18.65], [8.455, 5.99, 17.593], [9.952, 2.176, 18.096], [6.819, 1.075, 22.024], [6.683, 6.263, 15.305], [3.03, 0.986, 19.847], [10.319, 10.204, 23.49], [1.571, 8.911, 23.12], [5.069, 10.163, 21.539], [1.571, 2.192, 21.733], [8.502, 10.011, 19.484], [1.578, 5.15, 19.486], [5.071, 4.914, 21.538], [6.82, 2.511, 23.55], [6.82, 10.202, 23.495], [5.07, 8.909, 23.123], [3.718, 1.371, 14.62], [8.569, 2.192, 21.733], [3.319, 1.075, 22.024], [4.671, 10.29, 15.694], [1.569, 7.441, 21.732], [3.652, 7.377, 17.854], [10.319, 6.326, 22.024], [5.071, 3.66, 23.122], [2.33, 5.56, 17.619], [8.585, 1.995, 14.711], [5.539, 4.247, 15.284], [6.788, 4.88, 15.302], [6.744, 2.767, 13.014], [9.587, 5.972, 15.483], [1.477, 1.459, 15.454], [8.605, 0.532, 17.575], [7.968, 4.224, 15.236], [8.217, 3.17, 18.489], [4.765, 9.273, 12.217], [9.869, 2.379, 13.074], [2.486, 3.345, 16.661], [8.254, 8.277, 16.059], [3.982, 4.164, 13.069], [6.585, 1.669, 17.869], [3.147, 7.214, 15.897], [1.903, 4.621, 16.628], [4.637, 6.592, 14.35], [0.936, 4.971, 15.798]]}, "notes_on_the_results": {"known_limit": "Where our DFT code holds a lanthanide's 4f shell in the core, it uses pslibrary's PAW files with an added f projector. That projector was set by agreement with VASP, so a repeat in VASP isn't wholly independent. "}, "run_times": ["melt and quench of 2 cells with the learned potential PET-MAD, 64 runs (164 atoms): 3,274 to 5,510 s each on 4 vCPUs (AMD EPYC).", "r²SCAN relaxation in our DFT code, 128 runs (164 atoms): 138 to 979 s each on 16 vCPUs (AMD EPYC, Intel Xeon).", "HSE06 single point in our DFT code, 4 runs (164 atoms): 504 to 807 s each on 16 vCPUs (AMD EPYC)."]}